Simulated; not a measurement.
{"formula": "YPdF5", "space_group": "P-1", "property": "Bader charges", "method": {"name": "r²SCAN, with Bader's analysis of the density", "program": "our DFT code", "known_error": "In our tests on over 100 crystals, our DFT code's and VASP's mean charges of an element differed by 0.01 e in the median, and by about 0.3 e at most, in perchlorates, where our DFT code's match a calculation with all the electrons."}, "notes": ["Sites are numbered by element in the order of the structure's list, and are given only where an element's atoms differ by 0.05 e or more.", "A Bader charge is not an oxidation state: in a salt it's usually smaller, and in an alloy it also counts how the atoms share the space.", "Our own script averages the atoms' charges, and gives any maximum of the density on a bond between two like atoms of a non-metal or metalloid to those atoms.", "The remaining notes are on the crystal's structure and ground state.", "In our tests on compounds of Rh, Ir, Pd, Pt or Au with oxygen or a halogen, the gap in r²SCAN was typically 30 to 50% narrower than HSE06's, which may itself be too wide."], "structure": {"cell": {"a": 4.328, "b": 5.087, "c": 5.772, "alpha": 91.44, "beta": 99.2, "gamma": 112.87}, "sites": [["Y", "1a", 0, 0, 0], ["Pd", "1g", 0, 0.5, 0.5], ["F", "1d", 0.5, 0, 0], ["F", "2i", 0.1351, 0.3835, 0.8107], ["F", "2i", 0.1772, 0.252, 0.3438]], "relaxed_in": "r²SCAN", "starting_structure": "a calculated one from the Alexandria database"}, "values": {"mean_charges_e": {"Y": 2.43, "Pd": 1.18, "F": -0.72}, "charges_of_unlike_sites_e": {"F1": -0.8, "F2": -0.7, "F3": -0.7}, "mean_basin_volumes_Å3": {"Y": 12.5, "Pd": 20.0, "F": 16.0}}, "ground_state": {"method": "r²SCAN", "program": "our DFT code", "energy_above_hull_meV_per_atom": 117, "magnetic_order": "none"}, "notes_on_the_results": {"notes": ["The basins leave out 2% of the cell, where the density is under 0.001 electrons per bohr³."]}, "run_times": {"this_property": ["Our DFT code, r²SCAN single point with Bader charges (7 atoms, 350 k-points): 14 s on 4 vCPUs (AMD EPYC)."]}}